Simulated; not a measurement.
{"property": "core-level binding energies and their shifts (XPS)", "surface": "bare W(110)", "species": "What this step leaves on the surface.", "step": "Dissociative adsorption, on bare W(110): MoOCl₄ dissociates at its bond to Cl", "equation": "MoOCl₄ → MoOCl₃* + Cl*", "notation": "A star marks what is bound to the surface.", "molecules": ["MoOCl₄, tetrachlorooxomolybdenum"], "structure_from": "r²SCAN+rVV10 in our DFT code relaxed it, after a search with a learned potential. In that functional the step's energy is -7.41 eV, where a negative one is downhill. That doesn't show that the step occurs, and the product may have lower forms.", "series": ["Core levels after a step on several surfaces: MoOCl₄ dissociates at its bond to Cl, changing the surface", "Core levels after a step on bare W(110): a precursor of Mo dissociates at its bond to Cl, changing the rest of the precursor"], "slab": "The slab was cut from the bulk crystal, with 4 atomic layers. The lowest 2 are held at the bulk's places. Here its cell has 64 W, Mo, O and 4 Cl in all, on 1.13 nm², which makes 0.88 of the added species per nm².", "definition": "A binding energy is the energy that takes one electron out of that atom's core shell, with the other electrons relaxed and the nuclei held, as in the main line of an X-ray photoelectron spectrum (XPS). It counts from the Fermi level. For a shift from a gas, the clean face's work function is added. A shift is this line less the other, so that a positive one is a higher binding energy. Its initial-state part is the change in the depth of the shell's Kohn–Sham level without a hole, and its final-state part is the rest, which is negative where the hole is better screened. Satellites, multiplets and vibrations are left out.", "method": "Plane-wave PAW DFT in VASP 6.6.1, in r²SCAN, RPBE and PBEsol, all on that one structure, with a cutoff of 450 eV, real-space projectors, Gaussian smearing of 0.15 eV, a Γ-centred 3×3 mesh, and the Coulomb kernel cut off across the vacuum. The PAW files are W_sv_GW, Mo_sv, O and Cl_GW. Each energy is the difference of two self-consistent total energies, with and without the hole (ΔSCF). The hole is spherical and has no spin, and the rest of the core is frozen. The runs are spin-polarised, with a free moment. The electron goes to the Fermi level. Our own classical correction, for a charge and its mirror image with the calculated dipole, takes out the repulsion of the hole's periodic images. Charges are Bader's, from critic2, and count the hole's own. They're only a rough guide to a shift, since a hole makes its atom's basin swell, and the border between two atoms of one element moves easily. So a species' gain of Bader electrons overstates what the hole draws from the slab, most of all where its atom is bonded to the surface. A bond here is a distance within about 0.4 Å of the sum of two covalent radii.", "scale": "The calculation gives only differences, so each functional is made to match one measured line of each element, which no shift depends on: Mo 3d5/2 at 227.9 eV from the Fermi level in molybdenum (as given by the X-Ray Data Booklet); Cl 2p3/2 at 207.39 eV in HCl gas (as given by Beach, 1985); O 1s at 539.9 eV in H2O gas (as given by Ozaki et al., 2016); W 4f7/2 at 31.4 eV from the Fermi level in tungsten (as given by the X-Ray Data Booklet).", "known_errors": "Our lab check was on faces of metals, clean and with atoms or small molecules. r²SCAN missed 19 measured shifts of the substrate's own top atoms by 0.07 eV on average, or 20% of their mean size (RPBE by 0.06 eV and PBEsol by 0.06 eV), and by 0.1 at most, and had the right sign in 15 of the 15 of 0.2 eV or more. It missed 34 binding energies by 0.20 eV on average, or 0.05% (RPBE by 0.26 eV and PBEsol by 0.27 eV), and by 0.7 at most. In a change of those from one species or surface to another it missed by 0.29 eV, or 23% of the changes' mean size. That met our own marks. It had no case like this one, with such a species on this sort of substrate, so these values' errors may be larger. A transition metal's own line in a compound is less sure: r²SCAN missed 6 measured shifts of Ti, Cr, Fe and Co between gases by 0.45 eV on average, or 18% (HSE06 by 0.30 eV). The scale of Mo is set in a metallic crystal, and carries over to other materials less well. On such scales r²SCAN's binding energies of gases were off from measurements by -0.1 to +0.1 eV for Sn, -1.2 to -0.3 eV for Ti, -1.1 to -0.3 eV for Cr, +0.3 to +0.4 eV for Fe and +0.2 to +0.9 eV for Co (at most 0.3%), and no other element was tested. A distance between such a line and another element's has that error too, and shifts between like compounds should be surer. On the molecules by which we chose the PAW files, r²SCAN's shifts differed on average from those of all-electron PySCF, whose whole core relaxes, by 0.17 eV for Mo (3%; 4 molecules; 0.04 eV in the final-state part alone), 0.09 eV for Cl (3%; 7 molecules; 0.03 eV in the final-state part alone), 0.03 eV for O (2%; 8 molecules; 0.05 eV in the final-state part alone) and 0.07 eV for W (1%; 4 molecules; 0.03 eV in the final-state part alone). In tests on Al, Cu or Ru, a line moved by 0.02 eV on average and 0.07 at most with the holes twice as far apart, at the same coverage (6 holes, in PBEsol); by 0.01 eV on average and 0.02 at most with a finer k-mesh (6 holes, in PBEsol); by 0.04 eV on average and 0.14 at most with a cutoff of 600 eV and exact projectors (6 holes, in r²SCAN). At the top of a tall species the holes' distance moved one by 0.11 eV. No thicker slab of a metal was tested. No shift of a surface species from a free molecule was checked against measurements, and such a one also has the error of the face's vacuum level. The lines are for this coverage, and include the field of the species in the other cells. In three PBEsol tests outside metals, a quarter of the coverage moved a line by 0.14 to 0.37 eV, or 14 to 27% of the species' change to the vacuum level. A line also depends on its structure: bonds 0.02 Å shorter moved one molecule's Hf 4f by 0.22 eV.", "doubts_on_the_structure": ["The single point of the lowest product has a force of 0.49 eV/Å, where the run that made its structure had 0.02. That run had no spin, and the single point has moments."], "substrate": {"about": "Its own lines are of a hole in a supercell of 64 atoms of the bulk crystal, at the slab's calculated lattice. The scales' crystals have lattices of their own, so even a pure metal's line can differ a little from the one that sets its scale.", "binding_energy_eV": {"W 4f7/2": {"r²SCAN": 31.39, "RPBE": 31.39, "PBEsol": 31.39}}, "clean_face's_work_function_eV": {"r²SCAN": 4.92, "RPBE": 4.68, "PBEsol": 4.92}, "work_function_with_the_species_in_r²SCAN_eV": 4.57}, "lines": [{"line": "Mo 3d5/2", "atom": "Mo1", "which_is": "Mo in Cl3MoO, bonded to O and 3 Cl, and to 2 W of the surface", "atoms_like_it_with_itself": 1, "bond_lengths_ang": {"O": [1.98], "Cl": [2.52, 2.56, 2.56], "surface W": [2.47, 2.54]}, "height_over_the_clean_face's_outermost_heavy_atom_ang": 2.0, "binding_energy_eV": {"r²SCAN": 227.92, "RPBE": 227.91, "PBEsol": 227.93}, "shifts": [{"from": "free MoOCl4's Mo bonded to O and 4 Cl", "eV": {"r²SCAN": -7.24, "RPBE": -6.97, "PBEsol": -6.69}, "initial-state_part_in_r²SCAN_eV": -3.73, "final-state_part_in_r²SCAN_eV": -3.51}], "in_r²SCAN": {"bader_charge_without_and_with_the_hole_e": [0.97, 0.6], "species'_gain_of_bader_electrons_with_the_hole": 1.19, "correction_for_the_hole's_images_already_included_eV": 0.0}}, {"line": "Cl 2p3/2", "atom": "Cl2", "which_is": "Cl, bonded to 3 W of the surface", "atoms_like_it_with_itself": 1, "bond_lengths_ang": {"surface W": [2.49, 2.57, 2.61]}, "height_over_the_clean_face's_outermost_heavy_atom_ang": 1.9, "binding_energy_eV": {"r²SCAN": 199.56, "RPBE": 199.6, "PBEsol": 199.63}, "shifts": [{"from": "free MoOCl4's Cl bonded to Mo", "eV": {"r²SCAN": -1.32, "RPBE": -1.4, "PBEsol": -1.27}, "initial-state_part_in_r²SCAN_eV": 1.11, "final-state_part_in_r²SCAN_eV": -2.43}], "in_r²SCAN": {"bader_charge_without_and_with_the_hole_e": [-0.63, -0.12], "species'_gain_of_bader_electrons_with_the_hole": 0.52, "correction_for_the_hole's_images_already_included_eV": 0.0}}, {"line": "O 1s", "atom": "O3", "which_is": "O in Cl3MoO, bonded to Mo, and to W of the surface", "atoms_like_it_with_itself": 1, "bond_lengths_ang": {"Mo": [1.98], "surface W": [1.86]}, "height_over_the_clean_face's_outermost_heavy_atom_ang": 2.1, "binding_energy_eV": {"r²SCAN": 529.9, "RPBE": 529.99, "PBEsol": 530.18}, "shifts": [{"from": "free MoOCl4's O bonded to Mo", "eV": {"r²SCAN": -4.3, "RPBE": -4.25, "PBEsol": -4.01}, "initial-state_part_in_r²SCAN_eV": -1.82, "final-state_part_in_r²SCAN_eV": -2.48}], "in_r²SCAN": {"bader_charge_without_and_with_the_hole_e": [-1.03, -0.71], "species'_gain_of_bader_electrons_with_the_hole": 0.81, "correction_for_the_hole's_images_already_included_eV": 0.0}}, {"line": "Cl 2p3/2", "atom": "Cl4", "which_is": "Cl in Cl3MoO, bonded to Mo, and to 3 W of the surface", "atoms_like_it_with_itself": 1, "bond_lengths_ang": {"Mo": [2.56], "surface W": [2.53, 2.72, 2.89]}, "height_over_the_clean_face's_outermost_heavy_atom_ang": 2.1, "binding_energy_eV": {"r²SCAN": 199.62, "RPBE": 199.65, "PBEsol": 199.69}, "shifts": [{"from": "free MoOCl4's Cl bonded to Mo", "eV": {"r²SCAN": -1.25, "RPBE": -1.35, "PBEsol": -1.2}, "initial-state_part_in_r²SCAN_eV": 1.17, "final-state_part_in_r²SCAN_eV": -2.42}], "in_r²SCAN": {"bader_charge_without_and_with_the_hole_e": [-0.62, -0.11], "species'_gain_of_bader_electrons_with_the_hole": 0.61, "correction_for_the_hole's_images_already_included_eV": 0.0}}, {"line": "Cl 2p3/2", "atom": "Cl5", "which_is": "Cl in Cl3MoO, bonded to Mo, and to 2 W of the surface", "atoms_like_it_with_itself": 1, "bond_lengths_ang": {"Mo": [2.56], "surface W": [2.6, 2.66]}, "height_over_the_clean_face's_outermost_heavy_atom_ang": 2.3, "binding_energy_eV": {"r²SCAN": 199.18, "RPBE": 199.22, "PBEsol": 199.25}, "shifts": [{"from": "free MoOCl4's Cl bonded to Mo", "eV": {"r²SCAN": -1.7, "RPBE": -1.78, "PBEsol": -1.64}, "initial-state_part_in_r²SCAN_eV": 0.6, "final-state_part_in_r²SCAN_eV": -2.3}], "in_r²SCAN": {"bader_charge_without_and_with_the_hole_e": [-0.62, -0.08], "species'_gain_of_bader_electrons_with_the_hole": 0.61, "correction_for_the_hole's_images_already_included_eV": 0.0}}, {"line": "Cl 2p3/2", "atom": "Cl6", "which_is": "Cl in Cl3MoO, bonded to Mo, and to W of the surface", "atoms_like_it_with_itself": 1, "bond_lengths_ang": {"Mo": [2.52], "surface W": [2.53]}, "height_over_the_clean_face's_outermost_heavy_atom_ang": 2.6, "binding_energy_eV": {"r²SCAN": 198.68, "RPBE": 198.74, "PBEsol": 198.77}, "shifts": [{"from": "free MoOCl4's Cl bonded to Mo", "eV": {"r²SCAN": -2.19, "RPBE": -2.26, "PBEsol": -2.12}, "initial-state_part_in_r²SCAN_eV": -0.1, "final-state_part_in_r²SCAN_eV": -2.09}], "in_r²SCAN": {"bader_charge_without_and_with_the_hole_e": [-0.65, -0.06], "species'_gain_of_bader_electrons_with_the_hole": 0.64, "correction_for_the_hole's_images_already_included_eV": -0.01}}, {"line": "W 4f7/2", "atom": "W7", "which_is": "surface W bonded to 10 W, and to Mo and Cl of the species", "atoms_like_it_with_itself": 2, "bond_lengths_ang": {"W": "2.66 to 3.16", "species Mo": [2.47], "species Cl": [2.6]}, "height_over_the_clean_face's_outermost_heavy_atom_ang": 0.0, "binding_energy_eV": {"r²SCAN": 31.07, "RPBE": 31.09, "PBEsol": 31.1}, "shifts": [{"from": "the substrate's own line", "eV": {"r²SCAN": -0.32, "RPBE": -0.3, "PBEsol": -0.29}, "initial-state_part_in_r²SCAN_eV": -0.27, "final-state_part_in_r²SCAN_eV": -0.05}], "in_r²SCAN": {"bader_charge_without_and_with_the_hole_e": [0.19, -0.41], "range_of_the_like_atoms'_initial-state_shifts_from_this_one_eV": [0.0, 0.14], "correction_for_the_hole's_images_already_included_eV": 0.0}}, {"line": "W 4f7/2", "atom": "W8", "which_is": "surface W bonded to 10 W, and to Cl of the species", "atoms_like_it_with_itself": 7, "bond_lengths_ang": {"W": "2.65 to 3.20", "species Cl": [2.57]}, "height_over_the_clean_face's_outermost_heavy_atom_ang": 0.0, "binding_energy_eV": {"r²SCAN": 31.22, "RPBE": 31.22, "PBEsol": 31.24}, "shifts": [{"from": "the substrate's own line", "eV": {"r²SCAN": -0.17, "RPBE": -0.17, "PBEsol": -0.15}, "initial-state_part_in_r²SCAN_eV": 0.04, "final-state_part_in_r²SCAN_eV": -0.21}], "in_r²SCAN": {"bader_charge_without_and_with_the_hole_e": [0.13, -0.42], "range_of_the_like_atoms'_initial-state_shifts_from_this_one_eV": [-0.05, 0.25], "correction_for_the_hole's_images_already_included_eV": 0.0}}, {"line": "W 4f7/2", "atom": "W9", "which_is": "surface W bonded to 10 W, and to O of the species", "atoms_like_it_with_itself": 1, "bond_lengths_ang": {"W": "2.72 to 3.34", "species O": [1.86]}, "height_over_the_clean_face's_outermost_heavy_atom_ang": 0.3, "binding_energy_eV": {"r²SCAN": 31.76, "RPBE": 31.71, "PBEsol": 31.72}, "shifts": [{"from": "the substrate's own line", "eV": {"r²SCAN": 0.37, "RPBE": 0.32, "PBEsol": 0.32}, "initial-state_part_in_r²SCAN_eV": 0.47, "final-state_part_in_r²SCAN_eV": -0.1}], "in_r²SCAN": {"bader_charge_without_and_with_the_hole_e": [0.62, 0.05], "correction_for_the_hole's_images_already_included_eV": 0.0}}], "agreement_of_the_functionals": {"shifts_whose_sign_they_agree_on": 9, "shifts_whose_sign_they_disagree_on": 0, "their_mean_span": "0.17 eV, or 8% of the shifts' mean size"}, "clean_face's_top_atoms'_binding_energies_in_r²SCAN_eV": ["W bonded to 10 W, 0.0 Å deep: 31.16", "W bonded to 14 W, 2.2 Å deep: 31.40"], "structure": {"about": "In Å, with z along the outward normal. The atoms with lines are numbered, and the rest of the species and the slab's nearest atoms follow.", "cell_ang": [[10.951, 0.0, 0.0], [-3.65, 10.325, 0.0], [0.0, 0.0, 20.0]], "atoms": ["Mo1 0.00 0.00 0.00", "Cl2 -3.00 -4.93 -0.13", "O3 1.74 0.94 0.09", "Cl4 1.43 -2.12 0.08", "Cl5 -1.01 2.34 0.23", "Cl6 -2.14 -1.17 0.61", "W7 -0.66 1.17 -2.07", "W8 -1.53 -4.05 -2.05", "W9 2.13 1.15 -1.72", "W -4.33 -4.00 -2.01", "W 0.25 -1.47 -2.06", "W -2.45 -1.43 -1.89", "W -3.37 -6.67 -2.03", "W -2.47 -5.32 -4.18", "W 0.29 2.43 -4.21", "W -1.57 3.72 -1.98", "W -1.56 -0.19 -4.21", "W -0.65 -2.75 -4.22", "W 1.19 -4.08 -2.03", "W 3.06 -1.51 -2.02", "W 4.82 1.14 -2.04", "W 1.20 3.72 -2.09", "W -3.43 1.14 -2.08", "W -0.61 -6.66 -2.04", "W 1.18 -0.14 -4.18", "W 3.02 2.42 -4.23", "W -2.47 2.43 -4.21", "W 0.28 -5.33 -4.20", "W -3.38 -2.75 -4.18", "W 3.90 -0.14 -4.18"]}, "run_times": ["the ground state of a slab in VASP, in PBEsol and then RPBE and then r²SCAN (70 atoms): 13,814 s on 16 vCPUs (AMD EPYC).", "a core hole of a slab in VASP, in PBEsol and then RPBE and then r²SCAN, 9 runs (70 atoms): 9,897 to 20,063 s each on 16 vCPUs (AMD EPYC, Intel Xeon)."]}